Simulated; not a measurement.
{"material": "amorphous ScYO₃ on GaN", "family": "amorphous insulators on GaN and silicon carbide", "design": {"channel": "GaN", "host": "Y", "guest": "Sc", "share": 0.5, "nitrogen": 0}, "what": "one periodic stack of amorphous ScYO₃ and GaN(0001), with two interfaces", "formula": "Ga120Sc21Y21H18N120O72", "method": "Quenched from the melt with the learned potential PET-MAD, and partly relaxed in r²SCAN with the channel's inner planes held. The barriers use this stack's line-up, HSE06 edges for the channel, and dielectric-dependent PBE0 edges for the vibrating glass. The channel is two mirrored halves, whose backs are capped with hydrogen and face each other across a gap.", "check_against_measurements": {"summary": "Barriers for holes were compared with 18 photoemission values from three groups, mostly of simple oxides on GaN. A change of insulator within one group's values was 0.63 eV off, against 1.03 eV for predicting no change, but among the metal oxides alone it was hardly better than predicting no change. Barriers for electrons failed the same check (1.6 eV off, no better than no change), and oxynitrides, the interface's own dipole and the other properties are unchecked.", "properties": {"barrier for holes": {"bar": "missed, with an error in a change of 0.63 eV, where 0.5 was allowed and predicting no change gives 1.03", "least_change_taken_as_resolved": "0.65 eV"}}, "failed": {"barrier for electrons": "an error in a change of 1.63 eV, against a bar of 0.50 and 1.60 for predicting no change"}}, "known_limit": "Against 12 measured cases on GaN and SiC, ten of this method's conduction edges were within about 0.8 eV, as often high as low. MgO's was about 3 eV too low, and that of an oxide of Al and Ti 1.5 eV too high. So a change in the barrier for electrons between insulators was no better than predicting none.", "caveats": ["By our own rule, a cell is partly crystallised if its cations' strongest Bragg peak is over half a perfect crystal's. Glassy ones have 0.15 to 0.4 of it, and some lie between.", "The hybrid's gaps of these glasses can miss those of real films by about 2 eV either way. Silica's is 9.9 eV against a measured 8.9 (Afanas'ev and Stesmans, 2000), and MgO's barriers on GaN are 2.3 eV for holes and 0.1 for electrons, against a measured 1.2 and 2.8 (Supardan and colleagues, 2019)."], "quench_ps": 13.8, "partly_crystallised": false, "strongest_bragg_peak_of_the_cations": 0.222, "barriers_ev": {"electrons": 1.648, "holes": 1.08}, "r2scan_gap_at_one_k_point_ev": 1.887, "largest_force_left_ev_angstrom": 0.111, "structure_from_learned_potential": {"lattice_angstrom": [[9.567, 5.524, 0.0], [-9.567, 5.524, 0.0], [0.0, 0.0, 45.376]], "sites_fractional": [["Ga", 0.0033, 0.4976, 0.6183], ["Ga", 0.1704, 0.8321, 0.6185], ["Ga", 0.0028, 0.0011, 0.6093], ["Ga", 0.175, 0.3376, 0.619], ["Ga", 0.337, 0.6703, 0.6173], ["Ga", 0.3358, 0.1609, 0.618], ["Ga", 0.5043, 0.4943, 0.6185], ["Ga", 0.6718, 0.8315, 0.621], ["Ga", 0.5041, 0.9989, 0.6184], ["Ga", 0.669, 0.3289, 0.617], ["Ga", 0.8353, 0.6677, 0.6178], ["Ga", 0.8401, 0.1677, 0.6175], ["N", 0.1671, 0.6652, 0.6037], ["N", 0.3362, 0.9961, 0.6035], ["N", 0.1716, 0.1683, 0.6042], ["N", 0.3405, 0.5025, 0.6043], ["N", 0.5078, 0.8343, 0.6045], ["N", 0.501, 0.3282, 0.6035], ["N", 0.6677, 0.665, 0.6047], ["N", 0.8343, 0.9977, 0.6033], ["N", 0.6715, 0.1641, 0.6038], ["N", 0.8364, 0.5001, 0.6044], ["N", 0.004, 0.8338, 0.6036], ["N", 0.0068, 0.334, 0.6038], ["Ga", 0.1666, 0.6662, 0.561], ["Ga", 0.334, 0.9993, 0.561], ["Ga", 0.1696, 0.1695, 0.5602], ["Ga", 0.3347, 0.5008, 0.5613], ["Ga", 0.5013, 0.8336, 0.5615], ["Ga", 0.5003, 0.3331, 0.5609], ["Ga", 0.6662, 0.6667, 0.5616], ["Ga", 0.8307, 0.9993, 0.5601], ["Ga", 0.6668, 0.1661, 0.5609], ["Ga", 0.8339, 0.4997, 0.5613], ["Ga", 0.0007, 0.8313, 0.56], ["Ga", 0.001, 0.3338, 0.5611], ["N", 0.0, 0.5, 0.547], ["N", 0.1667, 0.8333, 0.547], ["N", 0.0, 0.0, 0.547], ["N", 0.1667, 0.3333, 0.547], ["N", 0.3333, 0.6667, 0.547], ["N", 0.3333, 0.1667, 0.547], ["N", 0.5, 0.5, 0.547], ["N", 0.6667, 0.8333, 0.547], ["N", 0.5, 0.0, 0.547], ["N", 0.6667, 0.3333, 0.547], ["N", 0.8333, 0.6667, 0.547], ["N", 0.8333, 0.1667, 0.547], ["Ga", 0.0, 0.5, 0.5039], ["Ga", 0.1667, 0.8333, 0.5039], ["Ga", 0.0, 0.0, 0.5039], ["Ga", 0.1667, 0.3333, 0.5039], ["Ga", 0.3333, 0.6667, 0.5039], ["Ga", 0.3333, 0.1667, 0.5039], ["Ga", 0.5, 0.5, 0.5039], ["Ga", 0.6667, 0.8333, 0.5039], ["Ga", 0.5, 0.0, 0.5039], ["Ga", 0.6667, 0.3333, 0.5039], ["Ga", 0.8333, 0.6667, 0.5039], ["Ga", 0.8333, 0.1667, 0.5039], ["N", 0.1667, 0.6667, 0.4898], ["N", 0.3333, 1.0, 0.4898], ["N", 0.1667, 0.1667, 0.4898], ["N", 0.3333, 0.5, 0.4898], ["N", 0.5, 0.8333, 0.4898], ["N", 0.5, 0.3333, 0.4898], ["N", 0.6667, 0.6667, 0.4898], ["N", 0.8333, 1.0, 0.4898], ["N", 0.6667, 0.1667, 0.4898], ["N", 0.8333, 0.5, 0.4898], ["N", 0.0, 0.8333, 0.4898], ["N", 1.0, 0.3333, 0.4898], ["Ga", 0.1667, 0.6667, 0.4466], ["Ga", 0.3333, 1.0, 0.4466], ["Ga", 0.1667, 0.1667, 0.4466], ["Ga", 0.3333, 0.5, 0.4466], ["Ga", 0.5, 0.8333, 0.4466], ["Ga", 0.5, 0.3333, 0.4466], ["Ga", 0.6667, 0.6667, 0.4466], ["Ga", 0.8333, 1.0, 0.4466], ["Ga", 0.6667, 0.1667, 0.4466], ["Ga", 0.8333, 0.5, 0.4466], ["Ga", 0.0, 0.8333, 0.4466], ["Ga", 1.0, 0.3333, 0.4466], ["N", 0.0, 0.5, 0.4325], ["N", 0.1667, 0.8333, 0.4325], ["N", 0.0, 0.0, 0.4325], ["N", 0.1667, 0.3333, 0.4325], ["N", 0.3333, 0.6667, 0.4325], ["N", 0.3333, 0.1667, 0.4325], ["N", 0.5, 0.5, 0.4325], ["N", 0.6667, 0.8333, 0.4325], ["N", 0.5, 0.0, 0.4325], ["N", 0.6667, 0.3333, 0.4325], ["N", 0.8333, 0.6667, 0.4325], ["N", 0.8333, 0.1667, 0.4325], ["Ga", 0.0, 0.5, 0.3894], ["Ga", 0.1667, 0.8333, 0.3894], ["Ga", 0.0, 0.0, 0.3894], ["Ga", 0.1667, 0.3333, 0.3894], ["Ga", 0.3333, 0.6667, 0.3894], ["Ga", 0.3333, 0.1667, 0.3894], ["Ga", 0.5, 0.5, 0.3894], ["Ga", 0.6667, 0.8333, 0.3894], ["Ga", 0.5, 0.0, 0.3894], ["Ga", 0.6667, 0.3333, 0.3894], ["Ga", 0.8333, 0.6667, 0.3894], ["Ga", 0.8333, 0.1667, 0.3894], ["N", 0.1667, 0.6667, 0.3753], ["N", 0.3333, 1.0, 0.3753], ["N", 0.1667, 0.1667, 0.3753], ["N", 0.3333, 0.5, 0.3753], ["N", 0.5, 0.8333, 0.3753], ["N", 0.5, 0.3333, 0.3753], ["N", 0.6667, 0.6667, 0.3753], ["N", 0.8333, 1.0, 0.3753], ["N", 0.6667, 0.1667, 0.3753], ["N", 0.8333, 0.5, 0.3753], ["N", 0.0, 0.8333, 0.3753], ["N", 1.0, 0.3333, 0.3753], ["H", 0.3333, 1.0, 0.3528], ["H", 0.1667, 0.1667, 0.3528], ["H", 0.3333, 0.5, 0.3528], ["H", 0.5, 0.8333, 0.3528], ["H", 0.6667, 0.6667, 0.3528], ["H", 0.6667, 0.1667, 0.3528], ["H", 0.8333, 0.5, 0.3528], ["H", 0.0, 0.8333, 0.3528], ["H", 1.0, 0.3333, 0.3528], ["Ga", 0.991, 0.4906, 0.001], ["Ga", 0.1624, 0.8276, 0.9968], ["Ga", 0.9993, 0.0016, 0.9998], ["Ga", 0.1713, 0.3325, 0.0007], ["Ga", 0.3279, 0.6637, 0.0008], ["Ga", 0.3282, 0.1591, 0.0011], ["Ga", 0.4973, 0.4955, 0.0001], ["Ga", 0.6615, 0.8263, 0.0009], ["Ga", 0.4946, 0.9973, 0.0002], ["Ga", 0.6588, 0.333, 0.9993], ["Ga", 0.83, 0.6606, 0.9988], ["Ga", 0.8276, 0.1584, 0.0005], ["N", 0.159, 0.6614, 0.0136], ["N", 0.3268, 0.9912, 0.0143], ["N", 0.1646, 0.1637, 0.0151], ["N", 0.3338, 0.5006, 0.0147], ["N", 0.4965, 0.8313, 0.0141], ["N", 0.4934, 0.3282, 0.0146], ["N", 0.6645, 0.6619, 0.0141], ["N", 0.828, 0.9937, 0.0145], ["N", 0.6631, 0.166, 0.0133], ["N", 0.827, 0.4958, 0.0145], ["N", 0.9977, 0.8307, 0.0122], ["N", 0.9977, 0.3253, 0.0137], ["Ga", 0.1657, 0.6668, 0.0568], ["Ga", 0.332, 0.9983, 0.0571], ["Ga", 0.1665, 0.1663, 0.0575], ["Ga", 0.3338, 0.5001, 0.0574], ["Ga", 0.4998, 0.8333, 0.0572], ["Ga", 0.4993, 0.3328, 0.0573], ["Ga", 0.6667, 0.6659, 0.0571], ["Ga", 0.833, 0.9993, 0.0574], ["Ga", 0.6663, 0.167, 0.0568], ["Ga", 0.8324, 0.4998, 0.0572], ["Ga", 0.0003, 0.8329, 0.0561], ["Ga", 0.0001, 0.3322, 0.0571], ["N", 0.0, 0.5, 0.0713], ["N", 0.1667, 0.8333, 0.0713], ["N", 0.0, 0.0, 0.0713], ["N", 0.1667, 0.3333, 0.0713], ["N", 0.3333, 0.6667, 0.0713], ["N", 0.3333, 0.1667, 0.0713], ["N", 0.5, 0.5, 0.0713], ["N", 0.6667, 0.8333, 0.0713], ["N", 0.5, 0.0, 0.0713], ["N", 0.6667, 0.3333, 0.0713], ["N", 0.8333, 0.6667, 0.0713], ["N", 0.8333, 0.1667, 0.0713], ["Ga", 0.0, 0.5, 0.1145], ["Ga", 0.1667, 0.8333, 0.1145], ["Ga", 0.0, 0.0, 0.1145], ["Ga", 0.1667, 0.3333, 0.1145], ["Ga", 0.3333, 0.6667, 0.1145], ["Ga", 0.3333, 0.1667, 0.1145], ["Ga", 0.5, 0.5, 0.1145], ["Ga", 0.6667, 0.8333, 0.1145], ["Ga", 0.5, 0.0, 0.1145], ["Ga", 0.6667, 0.3333, 0.1145], ["Ga", 0.8333, 0.6667, 0.1145], ["Ga", 0.8333, 0.1667, 0.1145], ["N", 0.1667, 0.6667, 0.1286], ["N", 0.3333, 1.0, 0.1286], ["N", 0.1667, 0.1667, 0.1286], ["N", 0.3333, 0.5, 0.1286], ["N", 0.5, 0.8333, 0.1286], ["N", 0.5, 0.3333, 0.1286], ["N", 0.6667, 0.6667, 0.1286], ["N", 0.8333, 1.0, 0.1286], ["N", 0.6667, 0.1667, 0.1286], ["N", 0.8333, 0.5, 0.1286], ["N", 0.0, 0.8333, 0.1286], ["N", 1.0, 0.3333, 0.1286], ["Ga", 0.1667, 0.6667, 0.1717], ["Ga", 0.3333, 1.0, 0.1717], ["Ga", 0.1667, 0.1667, 0.1717], ["Ga", 0.3333, 0.5, 0.1717], ["Ga", 0.5, 0.8333, 0.1717], ["Ga", 0.5, 0.3333, 0.1717], ["Ga", 0.6667, 0.6667, 0.1717], ["Ga", 0.8333, 1.0, 0.1717], ["Ga", 0.6667, 0.1667, 0.1717], ["Ga", 0.8333, 0.5, 0.1717], ["Ga", 0.0, 0.8333, 0.1717], ["Ga", 1.0, 0.3333, 0.1717], ["N", 0.0, 0.5, 0.1858], ["N", 0.1667, 0.8333, 0.1858], ["N", 0.0, 0.0, 0.1858], ["N", 0.1667, 0.3333, 0.1858], ["N", 0.3333, 0.6667, 0.1858], ["N", 0.3333, 0.1667, 0.1858], ["N", 0.5, 0.5, 0.1858], ["N", 0.6667, 0.8333, 0.1858], ["N", 0.5, 0.0, 0.1858], ["N", 0.6667, 0.3333, 0.1858], ["N", 0.8333, 0.6667, 0.1858], ["N", 0.8333, 0.1667, 0.1858], ["Ga", 0.0, 0.5, 0.2289], ["Ga", 0.1667, 0.8333, 0.2289], ["Ga", 0.0, 0.0, 0.2289], ["Ga", 0.1667, 0.3333, 0.2289], ["Ga", 0.3333, 0.6667, 0.2289], ["Ga", 0.3333, 0.1667, 0.2289], ["Ga", 0.5, 0.5, 0.2289], ["Ga", 0.6667, 0.8333, 0.2289], ["Ga", 0.5, 0.0, 0.2289], ["Ga", 0.6667, 0.3333, 0.2289], ["Ga", 0.8333, 0.6667, 0.2289], ["Ga", 0.8333, 0.1667, 0.2289], ["N", 0.1667, 0.6667, 0.2431], ["N", 0.3333, 1.0, 0.2431], ["N", 0.1667, 0.1667, 0.2431], ["N", 0.3333, 0.5, 0.2431], ["N", 0.5, 0.8333, 0.2431], ["N", 0.5, 0.3333, 0.2431], ["N", 0.6667, 0.6667, 0.2431], ["N", 0.8333, 1.0, 0.2431], ["N", 0.6667, 0.1667, 0.2431], ["N", 0.8333, 0.5, 0.2431], ["N", 0.0, 0.8333, 0.2431], ["N", 1.0, 0.3333, 0.2431], ["H", 0.3333, 1.0, 0.2655], ["H", 0.1667, 0.1667, 0.2655], ["H", 0.3333, 0.5, 0.2655], ["H", 0.5, 0.8333, 0.2655], ["H", 0.6667, 0.6667, 0.2655], ["H", 0.6667, 0.1667, 0.2655], ["H", 0.8333, 0.5, 0.2655], ["H", 0.0, 0.8333, 0.2655], ["H", 1.0, 0.3333, 0.2655], ["O", 0.0831, 0.2323, 0.8498], ["Sc", 0.6664, 0.5067, 0.9305], ["Y", 0.1569, 0.0965, 0.8738], ["O", 0.8766, 0.329, 0.8302], ["Y", 0.0222, 0.2101, 0.9344], ["O", 0.4973, 0.488, 0.959], ["O", 0.8065, 0.1346, 0.9587], ["Sc", 0.8912, 0.817, 0.7604], ["O", 0.5007, 0.467, 0.6592], ["O", 0.5476, 0.8957, 0.7235], ["O", 0.9953, 0.7417, 0.7836], ["O", 0.2735, 0.9291, 0.7662], ["Sc", 0.5506, 0.9667, 0.8742], ["O", 0.8179, 0.6552, 0.9578], ["Y", 0.6594, 0.2693, 0.7427], ["O", 0.59, 0.82, 0.903], ["O", 0.8181, 0.9734, 0.7159], ["Sc", 0.9503, 0.2026, 0.8197], ["Y", 0.5155, 0.2835, 0.8743], ["O", 0.331, 0.6792, 0.6575], ["O", 0.7418, 0.7419, 0.8385], ["O", 0.3461, 0.1377, 0.9047], ["Sc", 0.4387, 0.9046, 0.7576], ["Y", 0.8448, 0.8389, 0.9356], ["O", 0.3238, 0.4822, 0.7903], ["O", 0.1925, 0.2706, 0.9048], ["Y", 0.3778, 0.5451, 0.682], ["Sc", 0.9073, 0.1358, 0.7464], ["O", 0.9998, 0.4899, 0.6596], ["O", 0.1887, 0.5119, 0.7057], ["O", 0.3352, 0.273, 0.8542], ["Sc", 0.6304, 0.9693, 0.9378], ["O", 0.4359, 0.1411, 0.7129], ["O", 0.1633, 0.5281, 0.8427], ["O", 0.5229, 0.805, 0.8437], ["O", 0.2774, 0.8245, 0.7134], ["Y", 0.7377, 0.5609, 0.8104], ["O", 0.5814, 0.3609, 0.826], ["O", 0.9678, 0.4655, 0.9611], ["O", 0.1625, 0.6151, 0.7664], ["O", 0.1737, 0.831, 0.6588], ["Sc", 0.2404, 0.722, 0.8686], ["O", 0.9824, 0.3657, 0.9093], ["O", 0.7612, 0.7116, 0.7242], ["O", 0.6769, 0.1039, 0.9051], ["O", 0.7362, 0.6734, 0.9001], ["O", 0.4582, 0.3236, 0.7611], ["Sc", 0.6792, 0.8615, 0.8109], ["Sc", 0.3558, 0.6445, 0.8164], ["O", 0.1969, 0.351, 0.6589], ["Sc", 0.501, 0.2992, 0.6793], ["O", 0.7792, 0.4162, 0.7796], ["Sc", 0.5874, 0.6841, 0.8696], ["Y", 0.4526, 0.6305, 0.932], ["Y", 0.886, 0.8512, 0.6907], ["O", 0.2852, 0.5885, 0.8978], ["O", 0.6497, 0.35, 0.9586], ["Y", 0.8286, 0.5135, 0.6823], ["Y", 0.9233, 0.7555, 0.8699], ["O", 0.4667, 0.5858, 0.7275], ["Sc", 0.6319, 0.7975, 0.7425], ["Sc", 0.3445, 0.9799, 0.6821], ["O", 0.2595, 0.781, 0.8239], ["Y", 0.6583, 0.2034, 0.8143], ["O", 0.9708, 0.9441, 0.8977], ["Sc", 0.1189, 0.7522, 0.7438], ["Sc", 0.1654, 0.6649, 0.6839], ["O", 0.0963, 0.2337, 0.7275], ["Sc", 0.1806, 0.9014, 0.8082], ["Y", 0.0222, 0.3133, 0.6865], ["O", 0.491, 0.9986, 0.9587], ["O", 0.3185, 0.6594, 0.9602], ["Y", 0.9266, 0.4442, 0.8715], ["O", 0.8607, 0.1625, 0.6572], ["O", 0.9081, 0.5888, 0.8379], ["O", 0.7338, 0.4073, 0.8979], ["O", 0.1003, 0.9135, 0.8457], ["O", 0.6462, 0.4213, 0.7123], ["O", 0.3226, 0.1395, 0.961], ["Sc", 0.2473, 0.4146, 0.8697], ["O", 0.3645, 0.8839, 0.8959], ["O", 0.6802, 0.663, 0.7763], ["Y", 0.2017, 0.449, 0.752], ["O", 0.0596, 0.6625, 0.89], ["O", 0.1711, 0.8204, 0.9551], ["O", 0.9994, 0.2962, 0.7788], ["O", 0.7499, 0.0536, 0.8234], ["Y", 0.6848, 0.0175, 0.6859], ["Y", 0.7832, 0.2987, 0.9342], ["O", 0.8231, 0.9484, 0.7737], ["O", 0.0517, 0.9128, 0.7306], ["O", 0.7062, 0.8519, 0.661], ["O", 0.3385, 0.1416, 0.6581], ["O", 0.9907, 0.023, 0.9598], ["O", 0.6667, 0.3255, 0.6575], ["O", 0.5071, 0.0005, 0.6591], ["O", 0.532, 0.1118, 0.8521], ["O", 0.5137, 0.7951, 0.7809], ["O", 0.2, 0.3353, 0.9604], ["Sc", 0.5841, 0.5142, 0.7434], ["O", 0.4841, 0.4501, 0.9046], ["Y", 0.0058, 0.5226, 0.8014], ["Y", 0.3703, 0.3262, 0.8089], ["Y", 0.2629, 0.1099, 0.7478], ["O", 0.8153, 0.2243, 0.719], ["O", 0.2175, 0.1081, 0.7937], ["O", 0.6509, 0.8153, 0.9594], ["Y", 0.1335, 0.6132, 0.9338], ["Sc", 0.3417, 0.2953, 0.9349], ["O", 0.9994, 0.6295, 0.7111], ["Sc", 0.331, 0.9908, 0.9345], ["O", 0.8499, 0.6869, 0.6579], ["O", 0.5747, 0.0947, 0.7722], ["O", 0.4246, 0.5396, 0.8447]]}, "structure_after_r2scan": {"lattice_angstrom": [[9.567, 5.524, 0.0], [-9.567, 5.524, 0.0], [0.0, 0.0, 45.376]], "sites_fractional": [["Ga", 0.0028, 0.5006, 0.6192], ["Ga", 0.1716, 0.8343, 0.6187], ["Ga", 0.0041, 0.0026, 0.6098], ["Ga", 0.1737, 0.3386, 0.6197], ["Ga", 0.3373, 0.6724, 0.6179], ["Ga", 0.3363, 0.163, 0.6184], ["Ga", 0.5049, 0.4964, 0.6187], ["Ga", 0.6724, 0.8347, 0.6223], ["Ga", 0.5052, 0.0018, 0.6193], ["Ga", 0.6716, 0.333, 0.6177], ["Ga", 0.8377, 0.6726, 0.6181], ["Ga", 0.8404, 0.1686, 0.6189], ["N", 0.1676, 0.6667, 0.604], ["N", 0.3379, 0.9988, 0.6038], ["N", 0.1724, 0.1707, 0.6044], ["N", 0.3402, 0.5038, 0.6047], ["N", 0.5086, 0.837, 0.6052], ["N", 0.5024, 0.3303, 0.6038], ["N", 0.6686, 0.6685, 0.6053], ["N", 0.835, 0.9992, 0.604], ["N", 0.673, 0.1671, 0.6045], ["N", 0.8374, 0.5041, 0.6046], ["N", 0.0063, 0.8363, 0.6034], ["N", 0.0056, 0.3357, 0.6046], ["Ga", 0.1666, 0.6662, 0.5613], ["Ga", 0.3343, 0.9996, 0.5613], ["Ga", 0.1698, 0.1699, 0.5605], ["Ga", 0.3346, 0.501, 0.5617], ["Ga", 0.5016, 0.8342, 0.562], ["Ga", 0.5006, 0.3333, 0.5612], ["Ga", 0.6663, 0.6673, 0.5619], ["Ga", 0.8306, 0.9995, 0.5606], ["Ga", 0.667, 0.1664, 0.5615], ["Ga", 0.834, 0.5003, 0.5615], ["Ga", 0.001, 0.8316, 0.5601], ["Ga", 0.0008, 0.3341, 0.5616], ["N", 0.0, 0.5, 0.547], ["N", 0.1667, 0.8333, 0.547], ["N", 0.0, 0.0, 0.547], ["N", 0.1667, 0.3333, 0.547], ["N", 0.3333, 0.6667, 0.547], ["N", 0.3333, 0.1667, 0.547], ["N", 0.5, 0.5, 0.547], ["N", 0.6667, 0.8333, 0.547], ["N", 0.5, 0.0, 0.547], ["N", 0.6667, 0.3333, 0.547], ["N", 0.8333, 0.6667, 0.547], ["N", 0.8333, 0.1667, 0.547], ["Ga", 0.0, 0.5, 0.5039], ["Ga", 0.1667, 0.8333, 0.5039], ["Ga", 0.0, 0.0, 0.5039], ["Ga", 0.1667, 0.3333, 0.5039], ["Ga", 0.3333, 0.6667, 0.5039], ["Ga", 0.3333, 0.1667, 0.5039], ["Ga", 0.5, 0.5, 0.5039], ["Ga", 0.6667, 0.8333, 0.5039], ["Ga", 0.5, 0.0, 0.5039], ["Ga", 0.6667, 0.3333, 0.5039], ["Ga", 0.8333, 0.6667, 0.5039], ["Ga", 0.8333, 0.1667, 0.5039], ["N", 0.1667, 0.6667, 0.4898], ["N", 0.3333, 1.0, 0.4898], ["N", 0.1667, 0.1667, 0.4898], ["N", 0.3333, 0.5, 0.4898], ["N", 0.5, 0.8333, 0.4898], ["N", 0.5, 0.3333, 0.4898], ["N", 0.6667, 0.6667, 0.4898], ["N", 0.8333, 1.0, 0.4898], ["N", 0.6667, 0.1667, 0.4898], ["N", 0.8333, 0.5, 0.4898], ["N", 0.0, 0.8333, 0.4898], ["N", 1.0, 0.3333, 0.4898], ["Ga", 0.1667, 0.6667, 0.4466], ["Ga", 0.3333, 1.0, 0.4466], ["Ga", 0.1667, 0.1667, 0.4466], ["Ga", 0.3333, 0.5, 0.4466], ["Ga", 0.5, 0.8333, 0.4466], ["Ga", 0.5, 0.3333, 0.4466], ["Ga", 0.6667, 0.6667, 0.4466], ["Ga", 0.8333, 1.0, 0.4466], ["Ga", 0.6667, 0.1667, 0.4466], ["Ga", 0.8333, 0.5, 0.4466], ["Ga", 0.0, 0.8333, 0.4466], ["Ga", 1.0, 0.3333, 0.4466], ["N", 0.0, 0.5, 0.4325], ["N", 0.1667, 0.8333, 0.4325], ["N", 0.0, 0.0, 0.4325], ["N", 0.1667, 0.3333, 0.4325], ["N", 0.3333, 0.6667, 0.4325], ["N", 0.3333, 0.1667, 0.4325], ["N", 0.5, 0.5, 0.4325], ["N", 0.6667, 0.8333, 0.4325], ["N", 0.5, 0.0, 0.4325], ["N", 0.6667, 0.3333, 0.4325], ["N", 0.8333, 0.6667, 0.4325], ["N", 0.8333, 0.1667, 0.4325], ["Ga", 0.0, 0.5, 0.3894], ["Ga", 0.1667, 0.8333, 0.3894], ["Ga", 0.0, 0.0, 0.3894], ["Ga", 0.1667, 0.3333, 0.3894], ["Ga", 0.3333, 0.6667, 0.3894], ["Ga", 0.3333, 0.1667, 0.3894], ["Ga", 0.5, 0.5, 0.3894], ["Ga", 0.6667, 0.8333, 0.3894], ["Ga", 0.5, 0.0, 0.3894], ["Ga", 0.6667, 0.3333, 0.3894], ["Ga", 0.8333, 0.6667, 0.3894], ["Ga", 0.8333, 0.1667, 0.3894], ["N", 0.1667, 0.6667, 0.3753], ["N", 0.3333, 1.0, 0.3753], ["N", 0.1667, 0.1667, 0.3753], ["N", 0.3333, 0.5, 0.3753], ["N", 0.5, 0.8333, 0.3753], ["N", 0.5, 0.3333, 0.3753], ["N", 0.6667, 0.6667, 0.3753], ["N", 0.8333, 1.0, 0.3753], ["N", 0.6667, 0.1667, 0.3753], ["N", 0.8333, 0.5, 0.3753], ["N", 0.0, 0.8333, 0.3753], ["N", 1.0, 0.3333, 0.3753], ["H", 0.3333, 1.0, 0.3528], ["H", 0.1667, 0.1667, 0.3528], ["H", 0.3333, 0.5, 0.3528], ["H", 0.5, 0.8333, 0.3528], ["H", 0.6667, 0.6667, 0.3528], ["H", 0.6667, 0.1667, 0.3528], ["H", 0.8333, 0.5, 0.3528], ["H", 0.0, 0.8333, 0.3528], ["H", 1.0, 0.3333, 0.3528], ["Ga", 0.9909, 0.4946, 0.001], ["Ga", 0.1631, 0.8316, 0.9966], ["Ga", 0.9983, 0.0044, 0.9997], ["Ga", 0.1688, 0.3338, 0.0003], ["Ga", 0.3268, 0.6657, 0.0008], ["Ga", 0.3279, 0.1627, 0.0008], ["Ga", 0.4963, 0.4982, 0.0001], ["Ga", 0.6601, 0.8299, 0.0008], ["Ga", 0.4943, 0.0009, 1.0], ["Ga", 0.6593, 0.3368, 0.9992], ["Ga", 0.8295, 0.6651, 0.9988], ["Ga", 0.827, 0.1613, 0.0001], ["N", 0.1591, 0.6649, 0.0137], ["N", 0.3271, 0.995, 0.014], ["N", 0.1641, 0.1661, 0.015], ["N", 0.3321, 0.5018, 0.0146], ["N", 0.4952, 0.8341, 0.014], ["N", 0.4936, 0.3314, 0.0146], ["N", 0.6633, 0.6651, 0.0141], ["N", 0.8271, 0.9966, 0.0145], ["N", 0.6629, 0.1691, 0.0131], ["N", 0.827, 0.4998, 0.0145], ["N", 0.9981, 0.834, 0.0122], ["N", 0.9967, 0.3283, 0.0136], ["Ga", 0.1656, 0.6672, 0.0567], ["Ga", 0.332, 0.9987, 0.0569], ["Ga", 0.1664, 0.1665, 0.0574], ["Ga", 0.3334, 0.5002, 0.0573], ["Ga", 0.4995, 0.8337, 0.0571], ["Ga", 0.4994, 0.3332, 0.0572], ["Ga", 0.6666, 0.6663, 0.057], ["Ga", 0.8328, 0.9996, 0.0572], ["Ga", 0.6662, 0.1674, 0.0566], ["Ga", 0.8322, 0.5002, 0.0571], ["Ga", 0.0003, 0.8334, 0.056], ["Ga", 0.9998, 0.3324, 0.0569], ["N", 0.0, 0.5, 0.0713], ["N", 0.1667, 0.8333, 0.0713], ["N", 0.0, 0.0, 0.0713], ["N", 0.1667, 0.3333, 0.0713], ["N", 0.3333, 0.6667, 0.0713], ["N", 0.3333, 0.1667, 0.0713], ["N", 0.5, 0.5, 0.0713], ["N", 0.6667, 0.8333, 0.0713], ["N", 0.5, 0.0, 0.0713], ["N", 0.6667, 0.3333, 0.0713], ["N", 0.8333, 0.6667, 0.0713], ["N", 0.8333, 0.1667, 0.0713], ["Ga", 0.0, 0.5, 0.1145], ["Ga", 0.1667, 0.8333, 0.1145], ["Ga", 0.0, 0.0, 0.1145], ["Ga", 0.1667, 0.3333, 0.1145], ["Ga", 0.3333, 0.6667, 0.1145], ["Ga", 0.3333, 0.1667, 0.1145], ["Ga", 0.5, 0.5, 0.1145], ["Ga", 0.6667, 0.8333, 0.1145], ["Ga", 0.5, 0.0, 0.1145], ["Ga", 0.6667, 0.3333, 0.1145], ["Ga", 0.8333, 0.6667, 0.1145], ["Ga", 0.8333, 0.1667, 0.1145], ["N", 0.1667, 0.6667, 0.1286], ["N", 0.3333, 1.0, 0.1286], ["N", 0.1667, 0.1667, 0.1286], ["N", 0.3333, 0.5, 0.1286], ["N", 0.5, 0.8333, 0.1286], ["N", 0.5, 0.3333, 0.1286], ["N", 0.6667, 0.6667, 0.1286], ["N", 0.8333, 1.0, 0.1286], ["N", 0.6667, 0.1667, 0.1286], ["N", 0.8333, 0.5, 0.1286], ["N", 0.0, 0.8333, 0.1286], ["N", 1.0, 0.3333, 0.1286], ["Ga", 0.1667, 0.6667, 0.1717], ["Ga", 0.3333, 1.0, 0.1717], ["Ga", 0.1667, 0.1667, 0.1717], ["Ga", 0.3333, 0.5, 0.1717], ["Ga", 0.5, 0.8333, 0.1717], ["Ga", 0.5, 0.3333, 0.1717], ["Ga", 0.6667, 0.6667, 0.1717], ["Ga", 0.8333, 1.0, 0.1717], ["Ga", 0.6667, 0.1667, 0.1717], ["Ga", 0.8333, 0.5, 0.1717], ["Ga", 0.0, 0.8333, 0.1717], ["Ga", 1.0, 0.3333, 0.1717], ["N", 0.0, 0.5, 0.1858], ["N", 0.1667, 0.8333, 0.1858], ["N", 0.0, 0.0, 0.1858], ["N", 0.1667, 0.3333, 0.1858], ["N", 0.3333, 0.6667, 0.1858], ["N", 0.3333, 0.1667, 0.1858], ["N", 0.5, 0.5, 0.1858], ["N", 0.6667, 0.8333, 0.1858], ["N", 0.5, 0.0, 0.1858], ["N", 0.6667, 0.3333, 0.1858], ["N", 0.8333, 0.6667, 0.1858], ["N", 0.8333, 0.1667, 0.1858], ["Ga", 0.0, 0.5, 0.2289], ["Ga", 0.1667, 0.8333, 0.2289], ["Ga", 0.0, 0.0, 0.2289], ["Ga", 0.1667, 0.3333, 0.2289], ["Ga", 0.3333, 0.6667, 0.2289], ["Ga", 0.3333, 0.1667, 0.2289], ["Ga", 0.5, 0.5, 0.2289], ["Ga", 0.6667, 0.8333, 0.2289], ["Ga", 0.5, 0.0, 0.2289], ["Ga", 0.6667, 0.3333, 0.2289], ["Ga", 0.8333, 0.6667, 0.2289], ["Ga", 0.8333, 0.1667, 0.2289], ["N", 0.1667, 0.6667, 0.2431], ["N", 0.3333, 1.0, 0.2431], ["N", 0.1667, 0.1667, 0.2431], ["N", 0.3333, 0.5, 0.2431], ["N", 0.5, 0.8333, 0.2431], ["N", 0.5, 0.3333, 0.2431], ["N", 0.6667, 0.6667, 0.2431], ["N", 0.8333, 1.0, 0.2431], ["N", 0.6667, 0.1667, 0.2431], ["N", 0.8333, 0.5, 0.2431], ["N", 0.0, 0.8333, 0.2431], ["N", 1.0, 0.3333, 0.2431], ["H", 0.3333, 1.0, 0.2655], ["H", 0.1667, 0.1667, 0.2655], ["H", 0.3333, 0.5, 0.2655], ["H", 0.5, 0.8333, 0.2655], ["H", 0.6667, 0.6667, 0.2655], ["H", 0.6667, 0.1667, 0.2655], ["H", 0.8333, 0.5, 0.2655], ["H", 0.0, 0.8333, 0.2655], ["H", 1.0, 0.3333, 0.2655], ["O", 0.0736, 0.2429, 0.8486], ["Sc", 0.6683, 0.5161, 0.9308], ["Y", 0.1566, 0.1127, 0.8727], ["O", 0.873, 0.3369, 0.8301], ["Y", 0.0168, 0.2091, 0.9324], ["O", 0.4945, 0.4935, 0.9591], ["O", 0.8053, 0.1418, 0.9584], ["Sc", 0.8907, 0.8542, 0.7598], ["O", 0.5003, 0.4701, 0.6593], ["O", 0.5353, 0.908, 0.7244], ["O", 0.9856, 0.7662, 0.7828], ["O", 0.2654, 0.9417, 0.766], ["Sc", 0.5697, 0.9932, 0.8713], ["O", 0.8153, 0.6671, 0.958], ["Y", 0.6542, 0.2757, 0.7429], ["O", 0.5963, 0.8291, 0.9029], ["O", 0.7987, 0.9532, 0.7253], ["Sc", 0.9351, 0.196, 0.8188], ["Y", 0.5148, 0.3071, 0.8743], ["O", 0.332, 0.6821, 0.6581], ["O", 0.7399, 0.7567, 0.8385], ["O", 0.3452, 0.1536, 0.9043], ["Sc", 0.431, 0.9204, 0.759], ["Y", 0.837, 0.8476, 0.9346], ["O", 0.3249, 0.5019, 0.7891], ["O", 0.1928, 0.2866, 0.9038], ["Y", 0.3711, 0.5418, 0.6817], ["Sc", 0.9051, 0.1499, 0.749], ["O", 0.9964, 0.4984, 0.6603], ["O", 0.19, 0.5192, 0.7062], ["O", 0.3325, 0.2911, 0.8534], ["Sc", 0.6267, 0.9771, 0.9365], ["O", 0.4356, 0.1479, 0.7136], ["O", 0.1614, 0.5461, 0.8425], ["O", 0.5184, 0.8131, 0.8442], ["O", 0.2679, 0.8326, 0.714], ["Y", 0.7468, 0.5905, 0.8087], ["O", 0.588, 0.3919, 0.8265], ["O", 0.9678, 0.4751, 0.9612], ["O", 0.1604, 0.6336, 0.7677], ["O", 0.1769, 0.8357, 0.6589], ["Sc", 0.2505, 0.7445, 0.8692], ["O", 0.9882, 0.3823, 0.9089], ["O", 0.7819, 0.7011, 0.7222], ["O", 0.6918, 0.1162, 0.9042], ["O", 0.7393, 0.6827, 0.8996], ["O", 0.4689, 0.3446, 0.7609], ["Sc", 0.6785, 0.8796, 0.8127], ["Sc", 0.3521, 0.6606, 0.8164], ["O", 0.1879, 0.3515, 0.6597], ["Sc", 0.5034, 0.3034, 0.679], ["O", 0.7747, 0.4327, 0.7788], ["Sc", 0.5836, 0.6918, 0.8695], ["Y", 0.4523, 0.639, 0.9317], ["Y", 0.8822, 0.8606, 0.6917], ["O", 0.2877, 0.6033, 0.8972], ["O", 0.6533, 0.3595, 0.9587], ["Y", 0.8271, 0.534, 0.684], ["Y", 0.9256, 0.7693, 0.87], ["O", 0.4742, 0.5961, 0.7261], ["Sc", 0.6004, 0.7914, 0.743], ["Sc", 0.3427, 0.9858, 0.6829], ["O", 0.2679, 0.8076, 0.8245], ["Y", 0.6545, 0.2274, 0.8153], ["O", 0.9713, 0.9629, 0.8979], ["Sc", 0.1065, 0.7646, 0.7439], ["Sc", 0.1651, 0.6714, 0.6847], ["O", 0.0873, 0.2433, 0.7286], ["Sc", 0.1771, 0.9151, 0.8081], ["Y", 0.0148, 0.324, 0.6873], ["O", 0.4901, 0.0065, 0.9585], ["O", 0.3144, 0.6593, 0.9604], ["Y", 0.9308, 0.4593, 0.8709], ["O", 0.8592, 0.1612, 0.6588], ["O", 0.9071, 0.6024, 0.8369], ["O", 0.7362, 0.4194, 0.8981], ["O", 0.0973, 0.9285, 0.8454], ["O", 0.6413, 0.4224, 0.7118], ["O", 0.3251, 0.1494, 0.9607], ["Sc", 0.2403, 0.4274, 0.8687], ["O", 0.3796, 0.9052, 0.896], ["O", 0.6856, 0.7015, 0.7742], ["Y", 0.1918, 0.4621, 0.7528], ["O", 0.065, 0.6802, 0.8896], ["O", 0.176, 0.8286, 0.9551], ["O", 0.9915, 0.3161, 0.7791], ["O", 0.7303, 0.0625, 0.8303], ["Y", 0.6801, 0.0223, 0.688], ["Y", 0.7874, 0.3095, 0.9337], ["O", 0.8646, 0.0068, 0.7844], ["O", 0.0526, 0.933, 0.73], ["O", 0.7039, 0.8597, 0.6628], ["O", 0.3368, 0.1461, 0.6585], ["O", 0.9861, 0.0263, 0.9599], ["O", 0.674, 0.3381, 0.6581], ["O", 0.5095, 0.0087, 0.6602], ["O", 0.5341, 0.1368, 0.8534], ["O", 0.5114, 0.8136, 0.7816], ["O", 0.1915, 0.332, 0.9601], ["Sc", 0.6001, 0.5312, 0.742], ["O", 0.4857, 0.4668, 0.9044], ["Y", 0.9972, 0.5228, 0.801], ["Y", 0.3762, 0.3501, 0.8086], ["Y", 0.2647, 0.1269, 0.7481], ["O", 0.8073, 0.221, 0.7196], ["O", 0.2288, 0.1294, 0.7941], ["O", 0.6453, 0.8231, 0.9594], ["Y", 0.1328, 0.6193, 0.9334], ["Sc", 0.3386, 0.3037, 0.9346], ["O", 0.0004, 0.6236, 0.7126], ["Sc", 0.3316, 0.0013, 0.9337], ["O", 0.8587, 0.7072, 0.6578], ["O", 0.5706, 0.1086, 0.7741], ["O", 0.4187, 0.5515, 0.8439]]}, "definitions": "The barrier for holes is the channel's valence edge less the insulator's, and that for electrons is the insulator's conduction edge less the channel's. By our own rule, the glass's valence edge passes over one filled level for every 20 anions, which in oxides usually puts it 0.2 to 0.7 eV under the highest, and with nitrogen can put it further. Its conduction edge passes over up to as many empty levels that are spread over fewer than ten atoms.", "run_times": ["r²SCAN and HSE06 on the channel's crystal (4 atoms): 11 s on 16 vCPUs (Intel Xeon).", "melt, quench and vibrations of the glass with PET-MAD, 6 runs (100 atoms): 1,968 to 2,043 s each on 4 vCPUs (AMD EPYC).", "r²SCAN relaxation of the glass in the DFT code, 6 runs (100 atoms): 74 to 296 s each on 16 vCPUs (AMD EPYC).", "levels of the glass in the DFT code, once with HSE06 and twice with dielectric-dependent PBE0, 6 runs (100 atoms): 212 to 437 s each on 16 vCPUs (AMD EPYC, Intel Xeon).", "melt and quench of the insulator on the channel with PET-MAD, 10 runs (282 atoms): 798 to 1,576 s each on 16 vCPUs (AMD EPYC, Intel Xeon).", "r²SCAN relaxation of the stack in the DFT code, 10 runs (372 atoms): 363 to 992 s each on 16 vCPUs (AMD EPYC, Intel Xeon)."]}